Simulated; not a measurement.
{"formula": "K4SrSi3O9", "space_group": "Ama2", "property": "Raman spectrum", "method": {"name": "harmonic modes at Γ, from force constants, Born charges and Raman tensors by perturbation theory in r²SCAN, with Placzek's formula for a powder's areas at 532 nm and 300 K, off resonance", "program": "The DFT code, with our own scripts for the modes, their symmetries and their areas", "known_error": "In our tests on 40 insulators, half of 110 measured Raman lines were met within 1.4%, and nine in ten within 7%; none of those crystals had an imaginary mode at Γ."}, "notes": ["Strongest means of largest area. Widths aren't calculated, and a narrow line may stand taller.", "A mode whose frequency is imaginary or zero has no Raman strength.", "Only a few kinds of bond are examined in naming a mode's motion, so it may also stretch others.", "Polar modes are given at their transverse frequencies, with only the Raman area that is scattered within about 15 cm⁻¹ of those. Their longitudinal and oblique waves scatter at other frequencies, and are left out of the lines, the total and the shares.", "A negative frequency is an imaginary one.", "Stability away from Γ wasn't calculated.", "The remaining notes are on the crystal's structure and ground state.", "The gap in r²SCAN is typically 20 to 30% too narrow, by our tests."], "caution": "Some of these results are doubtful; see the notes after them.", "values": {"lines_allowed_by_symmetry": 99, "strongest_line_cm-1": null, "strongest_line_percent_of_area": null, "strongest_line_efficiency_1e-9_per_cm_per_sr": null, "total_efficiency_1e-9_per_cm_per_sr": null, "lines": [{"frequency_cm-1": -28, "symmetry": "A2", "area_percent_of_strongest": null, "kinetic_energy_and_motion": "O 45%, K 32%, Sr 20%"}, {"frequency_cm-1": 53, "symmetry": "B1", "area_percent_of_strongest": null, "kinetic_energy_and_motion": "K 57%, O 41%"}, {"frequency_cm-1": 68, "symmetry": "B1", "area_percent_of_strongest": null, "kinetic_energy_and_motion": "O 54%, K 36%"}, {"frequency_cm-1": 74, "symmetry": "B1", "area_percent_of_strongest": null, "kinetic_energy_and_motion": "K 55%, O 33%"}, {"frequency_cm-1": 74, "symmetry": "B2", "area_percent_of_strongest": null, "kinetic_energy_and_motion": "K 63%, O 17%"}, {"frequency_cm-1": 74, "symmetry": "A1", "area_percent_of_strongest": null, "kinetic_energy_and_motion": "K 47%, O 28%, Sr 21%"}, {"frequency_cm-1": 87, "symmetry": "B2", "area_percent_of_strongest": null, "kinetic_energy_and_motion": "K 79%"}, {"frequency_cm-1": 89, "symmetry": "A1", "area_percent_of_strongest": null, "kinetic_energy_and_motion": "K 65%, O 24%"}, {"frequency_cm-1": 94, "symmetry": "A1", "area_percent_of_strongest": null, "kinetic_energy_and_motion": "K 53%, Sr 28%, O 18%"}, {"frequency_cm-1": 99, "symmetry": "A2", "area_percent_of_strongest": null, "kinetic_energy_and_motion": "K 65%, O 23%"}, {"frequency_cm-1": 103, "symmetry": "B2", "area_percent_of_strongest": null, "kinetic_energy_and_motion": "K 56%, Sr 27%"}, {"frequency_cm-1": 108, "symmetry": "B2", "area_percent_of_strongest": null, "kinetic_energy_and_motion": "K 64%, O 27%"}, {"frequency_cm-1": 110, "symmetry": "A2", "area_percent_of_strongest": null, "kinetic_energy_and_motion": "O 70%, K 21%"}, {"frequency_cm-1": 111, "symmetry": "B2", "area_percent_of_strongest": null, "kinetic_energy_and_motion": "K 88%"}, {"frequency_cm-1": 115, "symmetry": "B1", "area_percent_of_strongest": null, "kinetic_energy_and_motion": "O 54%, K 18%"}, {"frequency_cm-1": 116, "symmetry": "A1", "area_percent_of_strongest": null, "kinetic_energy_and_motion": "K 90%"}, {"frequency_cm-1": 121, "symmetry": "B2", "area_percent_of_strongest": null, "kinetic_energy_and_motion": "K 60%, Sr 22%, O 15%"}, {"frequency_cm-1": 123, "symmetry": "A1", "area_percent_of_strongest": null, "kinetic_energy_and_motion": "K 67%, O 19%"}, {"frequency_cm-1": 126, "symmetry": "B1", "area_percent_of_strongest": null, "kinetic_energy_and_motion": "K 59%, O 21%"}, {"frequency_cm-1": 127, "symmetry": "A2", "area_percent_of_strongest": null, "kinetic_energy_and_motion": "O 60%, Sr 19%, Si 17%"}, {"frequency_cm-1": 130, "symmetry": "A1", "area_percent_of_strongest": null, "kinetic_energy_and_motion": "K 36%, O 35%, Sr 18%"}, {"frequency_cm-1": 133, "symmetry": "A1", "area_percent_of_strongest": null, "kinetic_energy_and_motion": "K 82%"}, {"frequency_cm-1": 135, "symmetry": "A2", "area_percent_of_strongest": null, "kinetic_energy_and_motion": "O 48%, K 36%, Si 16%"}, {"frequency_cm-1": 137, "symmetry": "B2", "area_percent_of_strongest": null, "kinetic_energy_and_motion": "O 42%, K 40%"}, {"frequency_cm-1": 138, "symmetry": "B1", "area_percent_of_strongest": null, "kinetic_energy_and_motion": "K 57%, O 21%, Sr 15%"}, {"frequency_cm-1": 140, "symmetry": "A2", "area_percent_of_strongest": null, "kinetic_energy_and_motion": "K 51%, O 24%, Sr 21%"}, {"frequency_cm-1": 140, "symmetry": "B1", "area_percent_of_strongest": null, "kinetic_energy_and_motion": "K 38%, O 36%, Sr 18%"}, {"frequency_cm-1": 143, "symmetry": "B2", "area_percent_of_strongest": null, "kinetic_energy_and_motion": "K 71%, O 16%"}, {"frequency_cm-1": 149, "symmetry": "B1", "area_percent_of_strongest": null, "kinetic_energy_and_motion": "K 53%, O 36%"}, {"frequency_cm-1": 151, "symmetry": "B2", "area_percent_of_strongest": null, "kinetic_energy_and_motion": "K 82%, O 17%"}, {"frequency_cm-1": 153, "symmetry": "A2", "area_percent_of_strongest": null, "kinetic_energy_and_motion": "K 61%, O 18%, Sr 17%"}, {"frequency_cm-1": 154, "symmetry": "A1", "area_percent_of_strongest": null, "kinetic_energy_and_motion": "O 49%, Sr 32%"}, {"frequency_cm-1": 159, "symmetry": "B2", "area_percent_of_strongest": null, "kinetic_energy_and_motion": "O 42%, K 42%"}, {"frequency_cm-1": 167, "symmetry": "A2", "area_percent_of_strongest": null, "kinetic_energy_and_motion": "K 72%, Sr 15%"}, {"frequency_cm-1": 171, "symmetry": "B1", "area_percent_of_strongest": null, "kinetic_energy_and_motion": "K 72%, O 23%"}, {"frequency_cm-1": 179, "symmetry": "A1", "area_percent_of_strongest": null, "kinetic_energy_and_motion": "K 62%, Sr 22%"}, {"frequency_cm-1": 179, "symmetry": "B2", "area_percent_of_strongest": null, "kinetic_energy_and_motion": "O 66%, K 18%, Si 16%"}, {"frequency_cm-1": 181, "symmetry": "B1", "area_percent_of_strongest": null, "kinetic_energy_and_motion": "K 55%, O 33%"}, {"frequency_cm-1": 189, "symmetry": "B2", "area_percent_of_strongest": null, "kinetic_energy_and_motion": "O 36%, K 33%, Sr 29%"}, {"frequency_cm-1": 189, "symmetry": "A1", "area_percent_of_strongest": null, "kinetic_energy_and_motion": "O 55%, K 27%"}, {"frequency_cm-1": 196, "symmetry": "B2", "area_percent_of_strongest": null, "kinetic_energy_and_motion": "K 38%, O 32%, Sr 27%"}, {"frequency_cm-1": 201, "symmetry": "B1", "area_percent_of_strongest": null, "kinetic_energy_and_motion": "K 51%, O 43%"}, {"frequency_cm-1": 202, "symmetry": "A2", "area_percent_of_strongest": null, "kinetic_energy_and_motion": "O 50%, K 47%"}, {"frequency_cm-1": 210, "symmetry": "A1", "area_percent_of_strongest": null, "kinetic_energy_and_motion": "O 54%, Sr 19%, K 16%"}, {"frequency_cm-1": 221, "symmetry": "B2", "area_percent_of_strongest": null, "kinetic_energy_and_motion": "O 53%, Si 22%, K 17%"}, {"frequency_cm-1": 241, "symmetry": "B1", "area_percent_of_strongest": null, "kinetic_energy_and_motion": "O 80%"}, {"frequency_cm-1": 252, "symmetry": "B2", "area_percent_of_strongest": null, "kinetic_energy_and_motion": "O 79%"}, {"frequency_cm-1": 259, "symmetry": "A2", "area_percent_of_strongest": null, "kinetic_energy_and_motion": "O 78%, Si 16%"}, {"frequency_cm-1": 259, "symmetry": "A1", "area_percent_of_strongest": null, "kinetic_energy_and_motion": "O 84%"}, {"frequency_cm-1": 274, "symmetry": "B2", "area_percent_of_strongest": null, "kinetic_energy_and_motion": "O 75%, Si 16%"}, {"frequency_cm-1": 274, "symmetry": "A2", "area_percent_of_strongest": null, "kinetic_energy_and_motion": "O 93%"}, {"frequency_cm-1": 279, "symmetry": "B1", "area_percent_of_strongest": null, "kinetic_energy_and_motion": "O 89%"}, {"frequency_cm-1": 290, "symmetry": "A1", "area_percent_of_strongest": null, "kinetic_energy_and_motion": "O 76%, Si 17%"}, {"frequency_cm-1": 306, "symmetry": "A2", "area_percent_of_strongest": null, "kinetic_energy_and_motion": "O 88%"}, {"frequency_cm-1": 321, "symmetry": "A1", "area_percent_of_strongest": null, "kinetic_energy_and_motion": "O 88%"}, {"frequency_cm-1": 339, "symmetry": "B1", "area_percent_of_strongest": null, "kinetic_energy_and_motion": "O 94%"}, {"frequency_cm-1": 342, "symmetry": "B2", "area_percent_of_strongest": null, "kinetic_energy_and_motion": "O 90%"}, {"frequency_cm-1": 354, "symmetry": "A1", "area_percent_of_strongest": null, "kinetic_energy_and_motion": "O 85%"}, {"frequency_cm-1": 358, "symmetry": "A2", "area_percent_of_strongest": null, "kinetic_energy_and_motion": "O 90%"}, {"frequency_cm-1": 376, "symmetry": "B2", "area_percent_of_strongest": null, "kinetic_energy_and_motion": "O 88%"}, {"frequency_cm-1": 385, "symmetry": "B1", "area_percent_of_strongest": null, "kinetic_energy_and_motion": "O 91%"}, {"frequency_cm-1": 394, "symmetry": "A2", "area_percent_of_strongest": null, "kinetic_energy_and_motion": "O 92%"}, {"frequency_cm-1": 413, "symmetry": "A1", "area_percent_of_strongest": null, "kinetic_energy_and_motion": "O 92%"}, {"frequency_cm-1": 421, "symmetry": "B2", "area_percent_of_strongest": null, "kinetic_energy_and_motion": "O 63%, Si 36%"}, {"frequency_cm-1": 428, "symmetry": "B1", "area_percent_of_strongest": null, "kinetic_energy_and_motion": "O 54%, Si 45%"}, {"frequency_cm-1": 437, "symmetry": "A1", "area_percent_of_strongest": null, "kinetic_energy_and_motion": "O 69%, Si 30%"}, {"frequency_cm-1": 460, "symmetry": "B1", "area_percent_of_strongest": null, "kinetic_energy_and_motion": "O 71%, Si 29%"}, {"frequency_cm-1": 465, "symmetry": "A1", "area_percent_of_strongest": null, "kinetic_energy_and_motion": "O 67%, Si 32%"}, {"frequency_cm-1": 469, "symmetry": "A2", "area_percent_of_strongest": null, "kinetic_energy_and_motion": "O 71%, Si 28%"}, {"frequency_cm-1": 480, "symmetry": "B2", "area_percent_of_strongest": null, "kinetic_energy_and_motion": "O 66%, Si 33%"}, {"frequency_cm-1": 486, "symmetry": "B1", "area_percent_of_strongest": null, "kinetic_energy_and_motion": "O 75%, Si 24%"}, {"frequency_cm-1": 495, "symmetry": "B2", "area_percent_of_strongest": null, "kinetic_energy_and_motion": "O 74%, Si 25%"}, {"frequency_cm-1": 505, "symmetry": "A2", "area_percent_of_strongest": null, "kinetic_energy_and_motion": "O 71%, Si 28%"}, {"frequency_cm-1": 524, "symmetry": "B2", "area_percent_of_strongest": null, "kinetic_energy_and_motion": "O 82%, Si 17%"}, {"frequency_cm-1": 529, "symmetry": "A1", "area_percent_of_strongest": null, "kinetic_energy_and_motion": "O 74%, Si 25%"}, {"frequency_cm-1": 584, "symmetry": "A1", "area_percent_of_strongest": null, "kinetic_energy_and_motion": "O 59%, Si 40%"}, {"frequency_cm-1": 599, "symmetry": "B2", "area_percent_of_strongest": null, "kinetic_energy_and_motion": "Si 54%, O 46%"}, {"frequency_cm-1": 605, "symmetry": "A2", "area_percent_of_strongest": null, "kinetic_energy_and_motion": "Si 52%, O 48%"}, {"frequency_cm-1": 661, "symmetry": "B1", "area_percent_of_strongest": null, "kinetic_energy_and_motion": "Si 71%, O 28%"}, {"frequency_cm-1": 673, "symmetry": "A1", "area_percent_of_strongest": null, "kinetic_energy_and_motion": "Si 66%, O 34%"}, {"frequency_cm-1": 705, "symmetry": "A2", "area_percent_of_strongest": null, "kinetic_energy_and_motion": "Si 79%, O 21%; stretches Si–O"}, {"frequency_cm-1": 898, "symmetry": "B1", "area_percent_of_strongest": null, "kinetic_energy_and_motion": "O 82%, Si 18%; stretches Si–O"}, {"frequency_cm-1": 899, "symmetry": "B2", "area_percent_of_strongest": null, "kinetic_energy_and_motion": "O 81%, Si 19%; stretches Si–O"}, {"frequency_cm-1": 906, "symmetry": "B1", "area_percent_of_strongest": null, "kinetic_energy_and_motion": "O 70%, Si 29%; stretches Si–O"}, {"frequency_cm-1": 911, "symmetry": "A1", "area_percent_of_strongest": null, "kinetic_energy_and_motion": "O 68%, Si 32%; stretches Si–O"}, {"frequency_cm-1": 918, "symmetry": "A2", "area_percent_of_strongest": null, "kinetic_energy_and_motion": "O 68%, Si 32%; stretches Si–O"}, {"frequency_cm-1": 921, "symmetry": "B2", "area_percent_of_strongest": null, "kinetic_energy_and_motion": "O 69%, Si 31%; stretches Si–O"}, {"frequency_cm-1": 962, "symmetry": "B2", "area_percent_of_strongest": null, "kinetic_energy_and_motion": "O 78%, Si 22%; stretches Si–O"}, {"frequency_cm-1": 972, "symmetry": "A1", "area_percent_of_strongest": null, "kinetic_energy_and_motion": "O 67%, Si 33%; stretches Si–O"}, {"frequency_cm-1": 982, "symmetry": "B1", "area_percent_of_strongest": null, "kinetic_energy_and_motion": "O 85%; stretches Si–O"}, {"frequency_cm-1": 985, "symmetry": "A2", "area_percent_of_strongest": null, "kinetic_energy_and_motion": "O 79%, Si 21%; stretches Si–O"}, {"frequency_cm-1": 993, "symmetry": "A1", "area_percent_of_strongest": null, "kinetic_energy_and_motion": "O 85%, Si 15%; stretches Si–O"}, {"frequency_cm-1": 1001, "symmetry": "B2", "area_percent_of_strongest": null, "kinetic_energy_and_motion": "O 81%, Si 19%; stretches Si–O"}, {"frequency_cm-1": 1016, "symmetry": "B1", "area_percent_of_strongest": null, "kinetic_energy_and_motion": "O 53%, Si 47%; stretches Si–O"}, {"frequency_cm-1": 1019, "symmetry": "A2", "area_percent_of_strongest": null, "kinetic_energy_and_motion": "O 53%, Si 47%; stretches Si–O"}, {"frequency_cm-1": 1022, "symmetry": "A1", "area_percent_of_strongest": null, "kinetic_energy_and_motion": "O 55%, Si 45%; stretches Si–O"}, {"frequency_cm-1": 1027, "symmetry": "B2", "area_percent_of_strongest": null, "kinetic_energy_and_motion": "O 58%, Si 42%; stretches Si–O"}, {"frequency_cm-1": 1033, "symmetry": "A1", "area_percent_of_strongest": null, "kinetic_energy_and_motion": "O 56%, Si 44%; stretches Si–O"}, {"frequency_cm-1": 1070, "symmetry": "B2", "area_percent_of_strongest": null, "kinetic_energy_and_motion": "O 55%, Si 45%; stretches Si–O"}], "optical_modes_by_where_symmetry_allows_them": {"Raman": "21A2", "Raman and infrared": "26A1 + 23B1 + 29B2"}, "mean_electronic_permittivity": 2.53}, "structure": {"cell": {"a": 10.999, "b": 7.945, "c": 11.919}, "sites": [["K", "4a", 0, 0, 0], ["K", "4a", 0, 0, 0.4441], ["K", "4b", 0.25, 0.0539, 0.6566], ["K", "4b", 0.25, 0.2234, 0.9491], ["Sr", "4b", 0.25, 0.4901, 0.7099], ["Si", "4b", 0.25, 0.2758, 0.4089], ["Si", "8c", 0.0311, 0.3057, 0.2305], ["O", "4a", 0, 0, 0.6847], ["O", "4b", 0.25, 0.074, 0.4192], ["O", "4b", 0.25, 0.378, 0.524], ["O", "8c", 0.0903, 0.2802, 0.778], ["O", "8c", 0.1027, 0.2134, 0.1314], ["O", "8c", 0.1289, 0.3385, 0.3362]], "relaxed_in": "r²SCAN", "starting_structure": "a calculated one from the Materials Project"}, "ground_state": {"method": "r²SCAN", "program": "dft", "energy_above_hull_meV_per_atom": 0, "magnetic_order": "none"}, "notes_on_the_results": {"notes": ["By the unsettled areas, the line of largest area above 50 cm⁻¹, at 972 cm⁻¹ and of symmetry A1, has an efficiency of 20.9 × 10⁻⁹ per cm and steradian, and 30% of the area of all the transverse lines above 50 cm⁻¹. Together, they have 70.4 × 10⁻⁹ per cm and steradian.", "No strongest line or area counts as a value, since the structure is unstable as calculated.", "In the vibration at 972 cm⁻¹, with the largest move of an atom taken as 0.1 Å, the first-order changes of length include −0.07 to +0.15 Å for Si–O (1.59 to 1.68 Å long, and changing most at 1.61), −0.05 to −0.02 Å for Sr–O (2.39 to 2.58 Å long, and changing most at 2.55) and −0.10 to 0.00 Å for K–O (2.57 to 3.05 Å long, and changing most at 2.81).", "For the three strongest lines by the unsettled areas, the sites with at least 15% of the kinetic energy are: O2 (22%), Si2 (22%), O4 (21%) and O5 (16%) in the A1 line at 972 cm⁻¹; Si2 (29%) and O6 (24%) in the A1 line at 584 cm⁻¹; O3 (33%) and Si1 (30%) in the A1 line at 1033 cm⁻¹. An element's sites are numbered in the structure's order.", "An imaginary frequency means that in r²SCAN the crystal would distort along that vibration. Moving the atoms along the vibration at 28i cm⁻¹ would lower the space group to C2."]}, "run_times": {"this_property": ["r²SCAN DFPT Γ-point phonons, permittivity and Born charges with their ground state (34 atoms, 24 k-points, further k-points of its own for the field's response): 2.9 min on 16 vCPUs (Intel Xeon).", "r²SCAN DFPT Raman tensors and χ⁽²⁾ with their ground state (34 atoms, 18 k-points, further k-points of its own for the field's response): 4.3 min on 16 vCPUs (Intel Xeon).", "Together these used 1.9 vCPU-hours."]}}